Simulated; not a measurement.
{"formula": "K2MoO3S", "space_group": "C2/m", "property": "effective masses", "method": {"name": "r²SCAN without spin–orbit coupling or phonons, as the bare bands' conductivity masses, averaged over each edge's carriers at 300 K", "program": "The DFT code and BoltzTraP2 26.3.1"}, "notes": ["A carrier's mass is the harmonic mean over directions.", "The distance to the next band is the least at one k-point, among the states within 0.1 eV of the edge.", "Values are capped at 50 mₑ. A heavier mass is only rough, and the interpolation's noise can make it far too light.", "Coordinates of k are in the reciprocal axes of the conventional cell.", "The remaining notes are on the crystal's structure and ground state.", "In a wide-gap oxide of Ti, V, Nb, Ta, Mo or W, the gap in r²SCAN is typically 0 to 15% below the measured edge of absorption, by our tests."], "caution": "Some of these results are doubtful; see the notes after them.", "structure": {"cell": {"a": 12.953, "b": 6.144, "c": 7.611, "beta": 109.24}, "sites": [["K", "4i", 0.0077, 0, 0.2952], ["K", "4i", 0.3265, 0, 0.7645], ["Mo", "4i", 0.3503, 0, 0.2908], ["O", "4i", 0.4493, 0, 0.1802], ["O", "8j", 0.1343, 0.2659, 0.5699], ["S", "4i", 0.1811, 0, 0.0824]], "relaxed_in": "r²SCAN", "starting_structure": "a calculated one from the Materials Project"}, "values": {"electron_mass_mₑ": 6.5, "electron_masses_by_direction_mₑ": {"along b": 3.6, "at 10° from the normal to the ab plane": 7.8, "at 10° from a": 16}, "electron_density_of_states_mass_mₑ": 7.6, "effective_density_of_conduction_states_at_300_K_per_cm3": 5.2e+20, "conduction_bottom_at": "Γ", "distance_to_the_next_conduction_band_eV": 0.0, "hole_mass_mₑ": 4.1, "hole_masses_by_direction_mₑ": {"along b": 1.7, "at 22° from [101]": 7.3, "at 8° from [10−1]": "over 50"}, "hole_density_of_states_mass_mₑ": 6.4, "effective_density_of_valence_states_at_300_K_per_cm3": 4.1e+20, "valence_top_at": "zone-boundary point k = (1, 0, 0)", "distance_to_the_next_valence_band_eV": 0.22}, "ground_state": {"method": "r²SCAN", "program": "dft", "energy_above_hull_meV_per_atom": 0, "magnetic_order": "none"}, "notes_on_the_results": {"notes": ["Holes, whose edge lies at the zone-boundary point k = (1, 0, 0): 1.71 mₑ along b, 7.28 at 22° from [101] and 75 at 8° from [10−1], with a harmonic mean of 4.08. Their density-of-states mass, with all bands and valleys, is 6.42 mₑ. At the edge's own wavevector, the next band lies 0.39 eV lower. Among the states within 0.1 eV of the edge, that vertical distance falls to about 0.22 eV."], "on_the_method": {"known_error": "We have no test on bands as narrow as its electrons' and holes', whose masses depend strongly on the functional, and whose real carriers often hop as small polarons."}}, "run_times": {"this_property": ["r²SCAN single point with band energies, 4 runs (14 atoms, 36 k-points): from 8 s (bands at 72 k-points) to 22 s (bands at 320 k-points) on 16 vCPUs (AMD EPYC), summing to 57 s.", "BoltzTraP2, band interpolation and Boltzmann transport (14 atoms, 6 bands, 331 irreducible k-points): 5 s on 4 vCPUs (Intel Xeon).", "Together these used 16 vCPU-minutes."]}}